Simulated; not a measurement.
{"formula": "Zr4GeC2Sb", "space_group": "P-6m2", "property": "plasma frequency and Fermi velocity", "method": {"name": "r²SCAN", "program": "The DFT code and BoltzTraP2 26.3.1", "known_error": "In our tests on 28 metals, its plasma frequencies missed the measured ones by 13% in the median and were mostly too high, most of all in the magnets Fe and FeSn, at 1.7 and 2.6 times the measured."}, "notes": ["BoltzTraP2 interpolated the bands from 300 irreducible k-points. The sums over the Fermi surface are at 300 K, without spin–orbit coupling. The plasma frequency is Drude's, unscreened. All electrons are taken to have one mean free path λ, which isn't calculated. Correlations that make electrons heavier are left out."], "values": {"plasma_frequency_eV": 4.53, "rms_fermi_velocity_1e5_m_per_s": 5.31, "resistivity_times_mean_free_path_1e-16_ohm_m2": 13.3, "lowest_plasma_frequency_eV": 2.95, "highest_plasma_frequency_eV": 5.14, "resistivity_times_mean_free_path_along_best_axis_1e-16_ohm_m2": 10.5, "resistivity_times_mean_free_path_along_worst_axis_1e-16_ohm_m2": 29.4}, "structure": {"cell": {"a": 3.395, "c": 13.836}, "sites": [["Zr", "2g", 0, 0, 0.3344], ["Zr", "2h", "1/3", "2/3", 0.1534], ["Ge", "1a", 0, 0, 0], ["C", "2i", "2/3", "1/3", 0.2439], ["Sb", "1d", "1/3", "2/3", 0.5]], "relaxed_in": "r²SCAN", "starting_structure": "a calculated one from the Open Quantum Materials Database"}, "ground_state": {"method": "r²SCAN", "program": "dft", "energy_above_hull_meV_per_atom": 41, "magnetic_order": "none"}, "notes_on_the_results": {"notes": ["The plasma frequency is 5.14 eV in the ab plane and 2.95 along c, with a root mean square of 4.53. On their own k-mesh, these sums have 0.48 states per eV and atom at the Fermi level.", "The resistivity times λ is 10.5 × 10⁻¹⁶ Ω m² in the ab plane and 29.4 along c, with a harmonic mean of 13.3."]}, "run_times": {"this_property": ["r²SCAN single point with band energies, 2 runs (8 atoms, 432 k-points): 18 s (bands at 72 k-points) and 24 s (bands at 120 k-points) on 4 vCPUs (AMD EPYC).", "r²SCAN single point with band energies, 3 runs (8 atoms, 432 k-points): from 11 s (bands at 300 k-points) to 17 s (bands at 320 k-points) on 16 vCPUs (AMD EPYC), summing to 45 s.", "BoltzTraP2, band interpolation and Boltzmann transport, 3 runs (8 atoms, 7 bands): from 6 s (300 irreducible k-points) to 8 s (72 irreducible k-points) on 4 vCPUs (AMD EPYC), summing to 21 s.", "Together these used 16 vCPU-minutes."]}}